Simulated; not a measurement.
{"formula": "Y6Ge3SeS2", "space_group": "C2/m", "property": "vacancy", "of": {"defect": "Ge vacancy", "site": ["Ge", "4i", 0.334, 0, 0.6677], "charge": 0}, "method": {"name": "r²SCAN supercell, relaxed in a fixed cell", "program": "dft", "known_error": "In 25 pure metals the vacancy's energy was 0.3 eV from the measured one on average and up to 1.1 eV off; no alloy or metallic compound was checked, and of magnetic compounds only two oxides, whose O vacancies were 0.3 and 0.9 eV too high."}, "notes": ["It is in a supercell of 48 atoms that repeats every 10.8 Å.", "Its cell was run without spin, so no moment was looked for.", "In the compound the chemical potential of Ge is at most its element's, and wherever it is lower, the vacancy costs less by as much.", "An element's sites are numbered in the order in which the structure lists them."], "structure": {"cell": {"a": 17.829, "b": 4.079, "c": 8.185, "beta": 103.49}, "sites": [["Y", "4i", 0.1659, 0, 0.0858], ["Y", "4i", 0.1703, 0, 0.5819], ["Y", "4i", 0.5005, 0, 0.2414], ["Ge", "2a", 0, 0, 0], ["Ge", "4i", 0.334, 0, 0.6677], ["Se", "2c", 0, 0, 0.5], ["S", "4i", 0.3327, 0, 0.1659]], "relaxed_in": "r²SCAN", "starting_structure": "a calculated one from the Alexandria database"}, "values": {"formation_energy_with_its_atom_put_in_its_element_eV": 2.08, "the_same_with_no_atom_moved_eV": 2.23, "element_as": "Ge (space group Fd-3m)", "change_of_net_moment_muB": null}, "ground_state": {"method": "r²SCAN", "program": "dft", "energy_above_hull_meV_per_atom": 34, "magnetic_order": "none"}, "notes_on_the_results": {"notes": ["Of the sites that DFT relaxed, the cheapest is Ge2.", "Relaxing moves the nearest atoms: 6 Y by 0.06 Å outwards on average.", "A learned potential (PET-OMat) gave DFT its first guesses, and found no other low minimum by pushing the atoms around this vacancy. Also relaxed: Ge1, 0.03 eV higher (its largest move is Y's 0.08 Å)."]}, "run_times": {"this_property": ["The learned potential PET-OMat, relaxations of a supercell with a vacancy (47 atoms, 2 defect positions): 26 s on 16 vCPUs (AMD EPYC).", "r²SCAN relaxation in a fixed cell, 3 runs (18 k-points, 4 steps): from 28 s (47 atoms) to 46 s (48 atoms) on 16 vCPUs (AMD EPYC), summing to 1.8 min.", "r²SCAN single point, 5 runs: from 19 s (47 atoms, 18 k-points) to 3.4 min (47 atoms, 144 k-points) on 16 vCPUs (AMD EPYC), summing to 6.2 min.", "r²SCAN single point (12 atoms, 72 k-points): 18 s on 4 vCPUs (AMD EPYC).", "Together these used 2.3 vCPU-hours.", "Its runs, timed or not, include those on the perfect crystal, but not any shared ones behind its element's energy."]}}